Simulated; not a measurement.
{"series": "Competing phases: rutile TiO₂ with n times 1 In for Ti and 1 Sb for Ti, in the lowest arrangement found, stress-free", "what_changes": "the share", "about": "These values are gathered from the members' own records, and the series may have further members that aren't given here. A pair of members is compared in the methods that have both. The methods disagree on it if two put it in opposite orders, each by more than any stated margin, and it's otherwise too close to tell if one is within that margin. Signs are counted likewise. A percentage is null where the mean size is within the margin. Agreement between methods doesn't show that they're right.", "quantities": [{"quantity": "the anatase phase's energy over the rutile one's, in meV per formula unit", "methods_and_checks": [{"for": ["n = 0"], "about": "DFT in VASP at 0 K, in small ordered cells, from structures that the learned potential PET-MAD proposed. Each functional has its own relaxations, but for HSE06, which is on the r²SCAN+rVV10 structures. Of the checks against measurements that bear on such cells, r²SCAN+rVV10 passed none and missed 1, as the members' records say. Every method here puts undoped anatase, brookite and α-PbO₂-type TiO₂ below rutile, though all three are measured to lie above it."}, {"for": ["n = 1 in 16 formula units, Ti₁₄InSbO₃₂", "n = 1 in 8 formula units, Ti₆InSbO₁₆", "n = 2 in 8 formula units, Ti₄In₂Sb₂O₁₆", "n = 4 in 8 formula units, In₄Sb₄O₁₆"], "about": "DFT in VASP at 0 K, in small ordered cells, from structures that the learned potential PET-MAD proposed. Each functional has its own relaxations, but for HSE06, which is on the r²SCAN+rVV10 structures. Of the checks against measurements that bear on such cells, r²SCAN+rVV10 passed none and missed 1, as the members' records say. A doped cell is one arrangement in one shape of cell, either of which can decide the sign of a change. Every method here puts undoped anatase, brookite and α-PbO₂-type TiO₂ below rutile, though all three are measured to lie above it."}], "members": [{"member": "n = 0", "r²SCAN+rVV10": -4.3, "PBEsol": -62.8, "LDA": -34.6, "HSE06": -91.3}, {"member": "n = 1 in 16 formula units, Ti₁₄InSbO₃₂", "r²SCAN+rVV10": 36.2, "PBEsol": -26.3, "LDA": 4.4, "HSE06": -55.7}, {"member": "n = 1 in 8 formula units, Ti₆InSbO₁₆", "r²SCAN+rVV10": 74.3, "PBEsol": 9.4, "LDA": 42.1, "HSE06": -15.9}, {"member": "n = 2 in 8 formula units, Ti₄In₂Sb₂O₁₆", "note": "As the cell repeats, its added In and Sb atoms form an endless network of sites under 4.7 Å apart.", "r²SCAN+rVV10": 137.7, "PBEsol": 60.9, "LDA": 102.2, "HSE06": 39.9}, {"member": "n = 4 in 8 formula units, In₄Sb₄O₁₆", "note": "As the cell repeats, its added In and Sb atoms form an endless network of sites under 4.7 Å apart.", "r²SCAN+rVV10": 277.8, "PBEsol": 190.8, "LDA": 237.2, "HSE06": 156.4}], "agreement": {"margin": 1.5, "all methods": {"on_each_member's_sign": {"agree": 3, "disagree": 2}, "on_each_pair's_order": {"agree": 10, "disagree": 0}}, "PBEsol against r²SCAN+rVV10": {"on_each_member's_sign": {"agree": 4, "disagree": 1}, "on_each_pair's_order": {"agree": 10, "disagree": 0}, "mean_difference": -69.9, "mean_absolute_difference_as_percent_of_the_mean_size": 65.9, "mean_absolute_difference_in_changes_between_members_as_percent_of_their_mean_size": 10.7}, "LDA against r²SCAN+rVV10": {"on_each_member's_sign": {"agree": 5, "disagree": 0}, "on_each_pair's_order": {"agree": 10, "disagree": 0}, "mean_difference": -34.1, "mean_absolute_difference_as_percent_of_the_mean_size": 32.1, "mean_absolute_difference_in_changes_between_members_as_percent_of_their_mean_size": 3.7}, "HSE06 against r²SCAN+rVV10": {"on_each_member's_sign": {"agree": 3, "disagree": 2}, "on_each_pair's_order": {"agree": 10, "disagree": 0}, "mean_difference": -97.7, "mean_absolute_difference_as_percent_of_the_mean_size": 92.1, "mean_absolute_difference_in_changes_between_members_as_percent_of_their_mean_size": 11.5}}}, {"quantity": "the α-PbO₂-type phase's energy over the rutile one's, in meV per formula unit", "methods_and_checks": [{"for": ["n = 0"], "about": "DFT in VASP at 0 K, in small ordered cells, from structures that the learned potential PET-MAD proposed. Each functional has its own relaxations, but for HSE06, which is on the r²SCAN+rVV10 structures. Of the checks against measurements that bear on such cells, r²SCAN+rVV10 passed none and missed 1, as the members' records say. Every method here puts undoped anatase, brookite and α-PbO₂-type TiO₂ below rutile, though all three are measured to lie above it."}, {"for": ["n = 1 in 16 formula units, Ti₁₄InSbO₃₂", "n = 1 in 8 formula units, Ti₆InSbO₁₆", "n = 2 in 8 formula units, Ti₄In₂Sb₂O₁₆", "n = 4 in 8 formula units, In₄Sb₄O₁₆"], "about": "DFT in VASP at 0 K, in small ordered cells, from structures that the learned potential PET-MAD proposed. Each functional has its own relaxations, but for HSE06, which is on the r²SCAN+rVV10 structures. Of the checks against measurements that bear on such cells, r²SCAN+rVV10 passed none and missed 1, as the members' records say. A doped cell is one arrangement in one shape of cell, either of which can decide the sign of a change. Every method here puts undoped anatase, brookite and α-PbO₂-type TiO₂ below rutile, though all three are measured to lie above it."}], "members": [{"member": "n = 0", "r²SCAN+rVV10": -26.6, "PBEsol": -22.4, "LDA": -28.5, "HSE06": -6.2}, {"member": "n = 1 in 16 formula units, Ti₁₄InSbO₃₂", "r²SCAN+rVV10": -28.2, "PBEsol": -23.9, "LDA": -31.0, "HSE06": -10.0}, {"member": "n = 1 in 8 formula units, Ti₆InSbO₁₆", "r²SCAN+rVV10": -35.9, "PBEsol": -28.5, "LDA": -37.3, "HSE06": -15.3}, {"member": "n = 2 in 8 formula units, Ti₄In₂Sb₂O₁₆", "note": "As the cell repeats, its added In and Sb atoms form an endless network of sites under 4.7 Å apart.", "r²SCAN+rVV10": -63.4, "PBEsol": -57.0, "LDA": -64.8, "HSE06": -45.2}, {"member": "n = 4 in 8 formula units, In₄Sb₄O₁₆", "note": "As the cell repeats, its added In and Sb atoms form an endless network of sites under 4.7 Å apart.", "r²SCAN+rVV10": -19.2, "PBEsol": -16.4, "LDA": -15.6, "HSE06": -8.2}], "agreement": {"margin": 1.5, "all methods": {"on_each_member's_sign": {"agree": 5, "disagree": 0}, "on_each_pair's_order": {"agree": 8, "disagree": 1, "too_close_to_tell": 1}}, "PBEsol against r²SCAN+rVV10": {"on_each_member's_sign": {"agree": 5, "disagree": 0}, "on_each_pair's_order": {"agree": 9, "disagree": 0, "too_close_to_tell": 1}, "mean_difference": 5.02, "mean_absolute_difference_as_percent_of_the_mean_size": 14.5, "mean_absolute_difference_in_changes_between_members_as_percent_of_their_mean_size": 11.7}, "LDA against r²SCAN+rVV10": {"on_each_member's_sign": {"agree": 5, "disagree": 0}, "on_each_pair's_order": {"agree": 10, "disagree": 0}, "mean_difference": -0.78, "mean_absolute_difference_as_percent_of_the_mean_size": 6.4, "mean_absolute_difference_in_changes_between_members_as_percent_of_their_mean_size": 13.6}, "HSE06 against r²SCAN+rVV10": {"on_each_member's_sign": {"agree": 5, "disagree": 0}, "on_each_pair's_order": {"agree": 9, "disagree": 1}, "mean_difference": 17.7, "mean_absolute_difference_as_percent_of_the_mean_size": 51.0, "mean_absolute_difference_in_changes_between_members_as_percent_of_their_mean_size": 21.9}}}]}